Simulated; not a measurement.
{"formula": "CaPb4Te5", "space_group": "I4/mmm", "property": "orbital make-up of the electronic states", "method": {"name": "r²SCAN+rVV10, with Löwdin's projections of the states", "program": "our DFT code", "known_error": "In our tests on 61 crystals, our DFT code and VASP agreed within 0.05 eV on a centre and 1 point on a share nine times in ten, but another choice of orbitals often changes a share by 10 to 60% of itself, and typically moves a centre by 0.1 eV, or by 0.3 for an early metal's d and 0.7 for a metal's p."}, "notes": ["Our DFT code projects the states on free atoms' orbitals, made orthogonal by Löwdin's method, and our own script averages over energy, so counts and shares are approximate.", "A shell's centre is the mean energy of the middle 80% of its filled states, over all its element's atoms, and its marks are the means around their 10% and 90% points. Its count includes its share of the bonds, so a formally empty shell has one too.", "Energies are from the valence-band top, and states are counted down to −17 eV. A shell may have gaps between its marks, so its centre is a mean and needn't be a level. Weight in a distant band can pull a mark far out, and the centre too.", "The shares of the highest filled and the lowest empty state are means over any states that are degenerate with them. Those within 0.3 eV can differ, since a flatter band nearby can outweigh that state.", "The rest of the states lies in shells that aren't named, such as most elements' outer s, or in no orbital, as between the atoms. Most metals' empty p shells aren't projected on, so their neighbours' counts and shares take in part of that weight.", "The empty d shell of Ca is projected on for the shares, and not for the counts.", "The d shell of Ca is wide enough to take in part of the neighbours' states, so its weight in the filled states can be too high.", "These states are calculated without spin–orbit coupling, which would split Pb 6p and Te 5p, and could mix or swap the make-up of the band edges.", "The remaining notes are on the crystal's structure and ground state.", "The ground state's two gaps alone don't show whether spin–orbit coupling has inverted the bands.", "Without spin–orbit coupling, the gap in r²SCAN+rVV10 of a compound of Pb, Bi or Po can be far wider than the real one, as it is in PbTe and Bi₂Te₃.", "With spin–orbit coupling a gap in r²SCAN+rVV10 is usually too narrow, unless the bands are inverted, so it needn't be nearer the real one than the gap without."], "structure": {"cell": {"a": 4.573, "c": 32.375}, "sites": [["Ca", "2a", 0, 0, 0], ["Pb", "4e", 0, 0, 0.1998], ["Pb", "4e", 0, 0, 0.4002], ["Te", "2b", 0, 0, 0.5], ["Te", "4e", 0, 0, 0.0985], ["Te", "4e", 0, 0, 0.2999]], "relaxed_in": "r²SCAN+rVV10", "starting_structure": "a calculated one from the Alexandria database"}, "values": {"filled_shells": {"Pb 6s": {"electrons_per_atom": 1.9, "centre_eV": -7.49, "lower_mark_eV": -10.0, "upper_mark_eV": -2.1}, "Pb 6p": {"electrons_per_atom": 1.8, "centre_eV": null, "lower_mark_eV": null, "upper_mark_eV": -1.2}, "Te 5s": {"electrons_per_atom": 1.8, "centre_eV": -10.57, "lower_mark_eV": -11.5, "upper_mark_eV": -7.8}, "Te 5p": {"electrons_per_atom": 4.6, "centre_eV": -1.92, "lower_mark_eV": -4.5, "upper_mark_eV": -0.6}}, "shares_within_0.3_eV_of_the_valence_band_top_percent": {"Te 5p": 73, "Pb 6s": 18, "Pb 6p": 4, "Ca 3d": 2, "Te 5s": 1, "the rest": 2}, "shares_within_0.3_eV_of_the_conduction_band_bottom_percent": {"Pb 6p": 75, "Te 5s": 15, "Te 5p": 4, "the rest": 4}, "shares_of_the_highest_filled_state_percent": {"Te 5p": 66, "Pb 6s": 25, "Ca 3d": 5, "Pb 6p": 1, "the rest": 2}, "shares_of_the_lowest_empty_state_percent": {"Pb 6p": 74, "Te 5s": 19, "Te 5p": 2, "the rest": 5}}, "ground_state": {"method": "r²SCAN+rVV10", "program": "our DFT code", "energy_above_hull_meV_per_atom": 6, "magnetic_order": "none"}, "notes_on_the_results": {"notes": ["Part of Pb 6p lies far down, among the s bands, which pull its lower mark down to −10.2 eV, and can pull its centre too, which comes out at −3.29 eV, so neither is given as a value."]}, "run_times": {"this_property": ["Our DFT code, r²SCAN+rVV10 single point with density of states, 2 runs (10 atoms, 6×6×6 k-mesh, 12×12×12 k-mesh for the density of states): 41 to 57 s each on 16 vCPUs (Intel Xeon).", "Of these, the runs added for the analysis of the shells (methods run: r²SCAN+rVV10) used 15 vCPU-minutes.", "Of these, the runs added for the analysis of the band edges (methods run: r²SCAN+rVV10) used 11 vCPU-minutes.", "A calculation may also rest on runs that weren't added for it."]}}